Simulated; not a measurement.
{"formula": "RbTi2Cl7", "space_group": "P2_1/m", "property": "magnetic ordering temperature, exchange couplings and magnons", "method": {"name": "r²SCAN+U+rVV10 (U = 1.4 eV on Ti) fit to collinear orders' energies, with a classical Monte Carlo", "program": "The DFT code and UppASD 6.0.2", "known_error": "On oxides and fluorides with a U it was mostly too low, and came within a quarter of the measured ordering temperature for 7 of 9 in our first test but only 1 of 11 in a second, where it gave 0.1 to 2 times the measured one, and it was far too high for a ferromagnetic iodide."}, "notes": ["The couplings are from the energies of collinear orders, with the relaxed crystal held. 14 runs were made, in cells of up to 40 atoms. The k-meshes have 8 to 16 points.", "The magnons are from linear spin-wave theory without anisotropy.", "The Curie–Weiss temperature is much rougher than an ordering temperature, and can have the wrong sign where couplings compete.", "A coupling's neighbours are the number of such pairs that an atom of its first site has, on average.", "With the same couplings, quantum spins S would have mean-field and Curie–Weiss temperatures (S + 1)/S times as large as these classical ones.", "With a U the couplings and magnons may still be too strong. Classical spins order too low, which can hide that in the temperature.", "The remaining notes are on the crystal's structure and ground state.", "In our tests on five chlorides and bromides, the gap in r²SCAN with a U was up to 1.5 eV too narrow.", "r²SCAN+U+rVV10 can choose the wrong magnetic order, or give one to a crystal that really has none.", "A U can give moments to a compound with one d electron that really has none, as it does the metal SrVO₃, and VO₂, whose ions really pair."], "caution": "Some of these results are doubtful; see the notes after them.", "values": {"neel_temperature_K": 3.4, "mean_field_temperature_K": 69, "curie_weiss_temperature_K": -58, "model_keeps_the_order": true, "magnon_bandwidth_meV": 21, "fastest_magnon_speed_km_per_s": 8.3, "slowest_magnon_speed_km_per_s": 0.82, "mean_spins_with_what_they_induce_μB": {"Ti": 1.0}, "chief_couplings": [{"pair": "Ti–Ti", "distance_Å": 3.26, "neighbours": 1, "spins": "parallel", "J_meV": 1.4}, {"pair": "Ti–Ti", "distance_Å": 3.49, "neighbours": 1, "spins": "opposed", "J_meV": -16.4}, {"pair": "Ti–Ti", "distance_Å": 5.73, "neighbours": 1, "spins": "opposed", "J_meV": -0.01}, {"pair": "Ti–Ti", "distance_Å": 6.01, "neighbours": 1, "spins": "opposed", "J_meV": -0.03}, {"pair": "Ti–Ti", "distance_Å": 6.2, "neighbours": 2, "spins": "parallel", "J_meV": 0.01}, {"pair": "Ti–Ti", "distance_Å": 6.28, "neighbours": 2, "spins": "opposed", "J_meV": -0.01}, {"pair": "Ti–Ti", "distance_Å": 7.01, "neighbours": 2, "spins": "parallel", "J_meV": 0.01}]}, "structure": {"cell": {"a": 6.205, "b": 11.609, "c": 7.067, "beta": 90.71}, "sites": [["Rb", "2e", 0.0594, 0.25, 0.3655], ["Ti", "4f", 0.4032, 0.1094, 0.8525], ["Cl", "2e", 0.1005, 0.25, 0.8661], ["Cl", "2e", 0.5569, 0.25, 0.6259], ["Cl", "2e", 0.5566, 0.25, 0.0897], ["Cl", "4f", 0.2428, 0.4991, 0.6242], ["Cl", "4f", 0.2632, 0.4992, 0.1197]], "relaxed_in": "r²SCAN+U+rVV10 (U = 1.4 eV on Ti)", "starting_structure": "a guess, made by putting other elements into another crystal's structure, and relaxing or resizing it with learned potentials"}, "ground_state": {"method": "r²SCAN+U+rVV10", "program": "dft", "energy_above_hull_meV_per_atom": 0, "magnetic_order": "antiferromagnetic"}, "notes_on_the_results": {"notes": ["They are fitted to E = −Σ J e·e over pairs of unit vectors, so a positive J favours parallel spins. There are 7 couplings, out to 7.0 Å, which take in those of longer bonds. The fit misses the energies by 0.01 meV per spin, where those energies span 18 meV per spin.", "All of one atom's couplings add up to: Ti +17.9 meV. In such a sum each counts as positive where it favours this order. In the model, parallel spins lie 16 meV per spin above this order, with the structure held.", "In the model this order is stable against every small turn, so no spiral, canting or other order lies lower.", "In one direction its order has next to no stiffness, since its layers or chains are hardly coupled or since couplings cancel, and a lone layer or chain of such spins never quite orders. So the Monte Carlo's figure is only an estimate: the temperature at which the order spreads across the finite sample that was simulated, or across one of its layers. Whether and where the real crystal orders would depend on its anisotropy and on quantum fluctuations, which are left out."]}, "run_times": {"this_property": ["r²SCAN+U+rVV10 single point, 14 runs (spin-polarised): from 14 s (20 atoms, 16 k-points) to 48 s (40 atoms, 8 k-points) on 16 vCPUs (Intel Xeon), summing to 6.1 min.", "UppASD, classical Heisenberg Monte Carlo temperature scan with the model's ground state and spin waves (4 spins and 20 couplings per cell, supercells of some thousands of spins): 26 s on 16 vCPUs (AMD EPYC).", "Together these used 1.8 vCPU-hours."]}}